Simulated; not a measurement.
{"formula": "Sc4ZnSnO", "space_group": "Cmcm", "property": "optical response and colour of a metal", "method": {"name": "r²SCAN", "program": "dft", "known_error": "In our tests on 21 metals, its reflectance near 633 nm missed the measured one by 4 percentage points in the median, but by 19 to 28 in copper, TiN and AuAl₂, and in an earlier test by 38 in VN."}, "notes": ["The spectrum is that of independent particles, without local fields or spin–orbit coupling. The free electrons' damping isn't calculated, but taken as 0.1 eV. The transitions between bands are smeared by 0.1 eV, and their lifetimes, which would smooth peaks and dips, are left out.", "A reflectance is a flat surface's at normal incidence, and the colour is that of its mirror reflection in daylight. They and ε are means over polarisations. The film is free-standing and has that mean ε, and the sunlight is AM1.5G. The sphere is far smaller than the wavelength, and a value for a range is a mean over photon energy.", "The lowest plasmon is taken as the first energy at which ε₁ rises through zero with an ε₂ under 2, or under 5 if that zero is sharp. The strongest peak of energy loss can lie far higher. Over 8 eV ε₁ often grazes zero, so the plasmon can be many eV wide, and another zero could have counted. Its energy hasn't been tested against measurement."], "structure": {"cell": {"a": 6.022, "b": 14.915, "c": 6.036}, "sites": [["Sc", "4c", 0, 0.0756, 0.25], ["Sc", "4c", 0, 0.4094, 0.25], ["Sc", "8d", 0.25, 0.25, 0], ["Zn", "4c", 0, 0.8821, 0.25], ["Sn", "4c", 0, 0.6059, 0.25], ["O", "4c", 0, 0.2523, 0.25]], "relaxed_in": "r²SCAN", "starting_structure": "a calculated one from the Alexandria database"}, "values": {"unscreened_plasma_energy_of_free_electrons_eV": 1.33, "least_unscreened_plasma_energy_over_polarisations_eV": 1.25, "polarisation_of_plasmon_and_onset": "along b", "lowest_plasmon_eV": 13.28, "interband_onset_eV": null, "reflectance_percent": {"450 nm": 42, "550 nm": 47, "633 nm": 49, "650 nm": 49}, "permittivity_at_633_nm": {"ε1": 0.64, "ε2": 16}, "interband_ε2": {"0.5 eV": 21, "0.75 eV": 40, "1 eV": 40, "1.25 eV": 31, "1.5 eV": 20, "2 eV": 15, "3 eV": 9.6, "5 eV": 6.7}, "colour_CIELAB": {"L*": 75, "a*": -1, "b*": 6, "C*": 6}, "sunlight_absorbed_by_an_opaque_piece_percent": 48, "daylight_through_a_10_nm_film_percent": 31, "width_of_hyperbolic_range_eV": 0.0, "absorption_of_a_small_sphere_in_water_um2_per_um3": {"400 to 700 nm": 20, "700 to 1350 nm": 6.0}, "mean_interband_ε2_from_800_to_2500_nm": 32}, "ground_state": {"method": "r²SCAN", "program": "dft", "energy_above_hull_meV_per_atom": 96, "magnetic_order": "none"}, "notes_on_the_results": {"notes": ["The free electrons' plasma energy is 1.33 eV (1.3 along a, 1.4 along b and 1.2 along c). The plasmon is given for light polarised along b, where the crystal conducts best. That polarisation's ε₁ first rises through zero at 0.20 eV, but with an ε₂ of 60 that is too damped to count as a plasmon. The lowest zero that is sharp, or has little loss, is the plasmon at 13.28 eV.", "Up to 8 eV, the mean ε₂ of the transitions between bands has a local peak of 42 at 0.9 eV. For light polarised along b, the ε₂ of the transitions between bands is already over 1 at 0.3 eV, the lowest energy that is looked at, so no onset is given. A clear window, in which it stays under 1 just above the plasmon, is looked for only where the plasmon lies under 5 eV.", "At 633 nm, by axis, ε is 0.97 + 16i along a, −0.54 + 17i along b and 1.5 + 14i along c. Depending on the polarisation, it reflects 49% along a, 52% along b and 46% along c, a contrast of 6 points.", "The absorption of a small sphere of it in water has no strong, clear peak between 0.5 and 5 eV, but rises to 64 μm² per μm³ by 5 eV. The sphere's plasmon needs ε₁ near −3.5 and a small ε₂.", "From 3.66 eV to 5.19 eV, ε₁ is negative for one polarisation and positive for another, and that is the widest of several such stretches. But to count as hyperbolic it has to be larger in size than ε₂ in both, and no such range is 0.05 eV wide. Within that stretch it comes nearest at 4.39 eV, where ε is −2.0 + 7.6i along a, 2.3 + 8.9i along b and −1.5 + 7.3i along c."]}, "run_times": {"this_property": ["r²SCAN single point with independent-particle optics (14 atoms, 200 k-points, 100-point k-mesh for the optics, 196 bands, k·p interpolation between the k-points): 2.6 min on 4 vCPUs (Intel Xeon)."]}}